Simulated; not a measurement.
{"formula": "YScS2", "space_group": "R3m", "property": "electric field gradients and quadrupole couplings", "method": {"name": "r²SCAN", "program": "dft", "known_error": "In our tests on 74 crystals, 83 quadrupole couplings of various elements lay typically 10% from the measured ones, and within 25% four times in five, though small ones can be far off."}, "notes": ["The gradients are for atoms at rest. Vzz is the tensor's principal value of largest size. A coupling is the size of eQVzz/h, for the isotope's tabulated quadrupole moment Q (Stone, IAEA, INDC(NDS)-0833, 2021). A site's number counts its element's sites in the structure's order."], "caution": "Some of these results are doubtful; see the notes after them.", "structure": {"cell": {"a": 3.728, "c": 19.581}, "sites": [["Y", "3a", 0, 0, 0], ["Sc", "3a", 0, 0, 0.178], ["S", "3a", 0, 0, 0.5808], ["S", "3a", 0, 0, 0.7615]], "relaxed_in": "r²SCAN", "starting_structure": "a calculated one from the Alexandria database"}, "values": {"sites": {"Y": {"Vzz_1e21_V_per_m2": -0.54, "asymmetry": 0.0}, "Sc": {"Vzz_1e21_V_per_m2": -0.52, "asymmetry": 0.0, "Vzz_axis": "along c", "isotope": "45Sc", "quadrupole_coupling_size_MHz": 2.77, "highest_NQR_line_MHz": 0.593}, "S1": {"Vzz_1e21_V_per_m2": -0.44, "asymmetry": 0.0, "isotope": "33S", "quadrupole_coupling_size_MHz": 0.747, "highest_NQR_line_MHz": 0.373}, "S2": {"Vzz_1e21_V_per_m2": 0.37, "asymmetry": 0.0, "isotope": "33S", "quadrupole_coupling_size_MHz": 0.62, "highest_NQR_line_MHz": 0.31}}}, "ground_state": {"method": "r²SCAN", "program": "dft", "energy_above_hull_meV_per_atom": 31, "magnetic_order": "none"}, "notes_on_the_results": {"notes": ["At Y, S1 and S2, a coarser mesh of k-points may change the gradient by up to a quarter, or by 0.04 × 10²¹ V/m² where it is small.", "The remaining notes are on the crystal's structure and ground state.", "Another structure of this formula, one from the Materials Project in space group R-3m, lies 9 meV per atom below the crystal."]}, "run_times": {"this_property": ["r²SCAN single point with electric field gradients (4 atoms, 13,500 k-points): 13 s on 16 vCPUs (AMD EPYC).", "r²SCAN single point with electric field gradients (4 atoms, 5,324 k-points): 21 s on 4 vCPUs (AMD EPYC).", "Together these used 4.9 vCPU-minutes."]}}